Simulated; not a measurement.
{"series": "Binding of NH₃, to give M(I) with 4 × ammonia, at a net charge of +1", "what_changes": "the element M", "about": "These values are gathered from the members' own records, and the series may have further members that aren't given here. A pair of members is compared in the methods that have both. The methods disagree on it if two put it in opposite orders, each by more than any stated margin, and it's otherwise too close to tell if one is within that margin. Signs are counted likewise. A percentage is null where the mean size is within the margin. Agreement between methods doesn't show that they're right.", "quantities": [{"quantity": "log₁₀ K of binding, with 12 outer waters", "methods_and_checks": ["Single points in def2-TZVPD and SMD water, with any CCSD(T) in a local approximation (DLPNO) and near its basis limit, on B3LYP-D4's structures and vibrations of the lowest forms that a learned potential proposed, at 25 °C. Any CCSD(T) has ωB97M-V's outer waters. All methods share their arrangements, which scatter by about 6 kJ/mol a solute, so small differences between members may be chance. Against 553 binding constants that were measured, or follow from measured constants, ωB97M-V's values with 12 outer waters were 2.5 powers of ten off on average (50% of their mean size), with a mean error of +1.8. The other methods' average misses were: PBE0-D3(BJ) 3.3, r²SCAN-D4 2.9, CCSD(T) 2.5 (on 131). Between like-charged cases that differ only in the ion or the ligand, the 2741 changes were off by 67% of their measured mean size, and 92% of the 1754 of a power of ten or more had the right sign. Within one oxidation state, the 2708 changes were off by 67% of their measured mean size, and 92% of the 1736 of a power of ten or more had the right sign. The check of ωB97M-V, whose marks were 2 powers of ten, 50% and 85%, was missed."], "members": [{"member": "Cu", "note": "[Cu(NH₃)₃(H₂O)]⁺ + NH₃ ⇌ [Cu(NH₃)₄]⁺ + H₂O.", "ωB97M-V": -0.5, "PBE0-D3(BJ)": 0.2, "r²SCAN-D4": 0.2}, {"member": "Ag", "note": "[Ag(NH₃)₃]⁺ + NH₃ ⇌ [Ag(NH₃)₄]⁺. Its record lists a doubt.", "ωB97M-V": 0.3, "PBE0-D3(BJ)": -1.6, "r²SCAN-D4": -1.5, "CCSD(T)": -0.6}], "agreement": {"margin": 0.5, "all methods": {"on_each_member's_sign": {"agree": 0, "disagree": 0, "too_close_to_tell": 2}, "on_each_pair's_order": {"agree": 0, "disagree": 1}}, "PBE0-D3(BJ) against ωB97M-V": {"on_each_member's_sign": {"agree": 0, "disagree": 0, "too_close_to_tell": 2}, "on_each_pair's_order": {"agree": 0, "disagree": 1}, "mean_difference": -0.6, "mean_absolute_difference_as_percent_of_the_mean_size": null, "mean_absolute_difference_in_changes_between_members_as_percent_of_their_mean_size": 325.0}, "r²SCAN-D4 against ωB97M-V": {"on_each_member's_sign": {"agree": 0, "disagree": 0, "too_close_to_tell": 2}, "on_each_pair's_order": {"agree": 0, "disagree": 1}, "mean_difference": -0.55, "mean_absolute_difference_as_percent_of_the_mean_size": null, "mean_absolute_difference_in_changes_between_members_as_percent_of_their_mean_size": 312.5}}}, {"quantity": "log₁₀ K of binding, with no outer waters", "methods_and_checks": ["Single points in def2-TZVPD and SMD water, with any CCSD(T) in a local approximation (DLPNO) and near its basis limit, on B3LYP-D4's structures and vibrations of the lowest forms that a learned potential proposed, at 25 °C. Each species' form was chosen by ωB97M-V, allowing for outer waters, and so needn't be its lowest without them, or in another method. Against 553 binding constants that were measured, or follow from measured constants, ωB97M-V's values with no outer waters were 9.3 powers of ten off on average (185% of their mean size), with a mean error of +9.3. The other methods' average misses were: PBE0-D3(BJ) 10.0, r²SCAN-D4 10.1, LC-ωPBE-D3(BJ) 10.4, CCSD(T) 9.1 (on 188). Between like-charged cases that differ only in the ion or the ligand, the 2741 changes were off by 121% of their measured mean size, and 93% of the 1754 of a power of ten or more had the right sign. Within one oxidation state, the 2708 changes were off by 120% of their measured mean size, and 93% of the 1736 of a power of ten or more had the right sign. The check of ωB97M-V, whose marks were 2 powers of ten, 50% and 85%, was missed."], "members": [{"member": "Cu", "note": "[Cu(NH₃)₃]⁺ + NH₃ ⇌ [Cu(NH₃)₄]⁺.", "ωB97M-V": -1.7, "PBE0-D3(BJ)": -1.6, "r²SCAN-D4": -1.1, "LC-ωPBE-D3(BJ)": -1.4, "CCSD(T)": -3.0}, {"member": "Ag", "note": "[Ag(NH₃)₃]⁺ + NH₃ ⇌ [Ag(NH₃)₄]⁺. Its record lists a doubt.", "ωB97M-V": -1.0, "PBE0-D3(BJ)": -1.6, "r²SCAN-D4": -1.7, "LC-ωPBE-D3(BJ)": -1.2, "CCSD(T)": -2.0}], "agreement": {"margin": 0.5, "all methods": {"on_each_member's_sign": {"agree": 2, "disagree": 0}, "on_each_pair's_order": {"agree": 0, "disagree": 1}}, "PBE0-D3(BJ) against ωB97M-V": {"on_each_member's_sign": {"agree": 2, "disagree": 0}, "on_each_pair's_order": {"agree": 0, "disagree": 0, "too_close_to_tell": 1}, "mean_difference": -0.25, "mean_absolute_difference_as_percent_of_the_mean_size": 25.9, "mean_absolute_difference_in_changes_between_members_as_percent_of_their_mean_size": 100.0}, "r²SCAN-D4 against ωB97M-V": {"on_each_member's_sign": {"agree": 2, "disagree": 0}, "on_each_pair's_order": {"agree": 0, "disagree": 1}, "mean_difference": -0.05, "mean_absolute_difference_as_percent_of_the_mean_size": 48.1, "mean_absolute_difference_in_changes_between_members_as_percent_of_their_mean_size": 185.7}, "LC-ωPBE-D3(BJ) against ωB97M-V": {"on_each_member's_sign": {"agree": 2, "disagree": 0}, "on_each_pair's_order": {"agree": 0, "disagree": 0, "too_close_to_tell": 1}, "mean_difference": 0.05, "mean_absolute_difference_as_percent_of_the_mean_size": 18.5, "mean_absolute_difference_in_changes_between_members_as_percent_of_their_mean_size": 71.4}, "CCSD(T) against ωB97M-V": {"on_each_member's_sign": {"agree": 2, "disagree": 0}, "on_each_pair's_order": {"agree": 1, "disagree": 0}, "mean_difference": -1.15, "mean_absolute_difference_as_percent_of_the_mean_size": 85.2, "mean_absolute_difference_in_changes_between_members_as_percent_of_their_mean_size": 42.9}}}, {"quantity": "the product's shortest bond from the centre to that ligand, in Å", "methods_and_checks": ["B3LYP-D4 in C-PCM water, with no outer waters. Each species' form was chosen by ωB97M-V, allowing for outer waters, and so needn't be its lowest without them, or in another method."], "members": [{"member": "Cu", "note": "In [Cu(NH₃)₄]⁺.", "B3LYP-D4": 2.143}, {"member": "Ag", "note": "In [Ag(NH₃)₄]⁺.", "B3LYP-D4": 2.389}]}]}